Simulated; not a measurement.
{"formula": "Cr2Pd9Cu", "space_group": "P4/mmm", "property": "Bader charges", "method": {"name": "r²SCAN, with Bader's analysis of the density", "program": "our DFT code", "known_error": "In our tests on over 100 crystals, our DFT code's and VASP's mean charges of an element differed by 0.01 e in the median, and by about 0.3 e at most, in perchlorates, where our DFT code's match a calculation with all the electrons."}, "notes": ["Sites are numbered by element in the order of the structure's list, and are given only where an element's atoms differ by 0.05 e or more.", "A Bader charge is not an oxidation state: in a salt it's usually smaller, and in an alloy it also counts how the atoms share the space.", "Our own script averages the atoms' charges, and gives any maximum of the density on a bond between two like atoms of a non-metal or metalloid to those atoms.", "Electrons between the atoms, as in an electride, count as an atom's unless the density has a maximum there.", "The remaining notes are on the crystal's structure and ground state.", "r²SCAN puts the magnetic metals Cr, Fe and Co too low in energy beside many of their compounds, so one that has been made can seem unstable, most of all where that element is among its competing phases.", "r²SCAN can give a metal moments that are too large, or that the real one lacks, and can choose the wrong order."], "structure": {"cell": {"a": 3.879, "c": 11.602}, "sites": [["Cr", "2g", 0, 0, 0.3308], ["Pd", "1c", 0.5, 0.5, 0], ["Pd", "2e", 0, 0.5, 0.5], ["Pd", "2h", 0.5, 0.5, 0.3321], ["Pd", "4i", 0, 0.5, 0.1643], ["Cu", "1a", 0, 0, 0]], "relaxed_in": "r²SCAN", "starting_structure": "a calculated one from the Alexandria database"}, "values": {"mean_charges_e": {"Cr": 1.03, "Pd": -0.26, "Cu": 0.3}, "charges_of_unlike_sites_e": {"Pd1": -0.12, "Pd2": -0.33, "Pd3": -0.33, "Pd4": -0.23}, "mean_basin_volumes_Å3": {"Cr": 10.6, "Pd": 15.8, "Cu": 11.3}}, "ground_state": {"method": "r²SCAN", "program": "our DFT code", "energy_above_hull_meV_per_atom": 6, "magnetic_order": "antiferromagnetic"}, "run_times": {"this_property": ["Our DFT code, r²SCAN single point with Bader charges (24 atoms, 294 k-points, spin-polarised): 83 s on 16 vCPUs (AMD EPYC)."]}}